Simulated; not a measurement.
{"formula": "Sr2ZnBiAs", "space_group": "P2_1/m", "property": "band gap under pressure", "method": {"name": "r²SCAN+rVV10, from cells of slightly less and more volume with the shape and atoms relaxed, at 0 K", "program": "dft", "known_error": "In our tests of r²SCAN on nine mostly stiff crystals without moments, the gap's dE/d ln V was on average 1.0 eV from the measured one and its dE/dP 7 meV per GPa, though a soft crystal's error per GPa can be many times that."}, "notes": ["The slopes leave out spin–orbit coupling, which can change them.", "The remaining notes are on the crystal's structure and ground state.", "Without spin–orbit coupling, the gap in r²SCAN+rVV10 of a compound of Pb, Bi or Po can be far wider than the real one, as it is in PbTe and Bi₂Te₃.", "With spin–orbit coupling a gap in r²SCAN+rVV10 is usually too narrow, so it needn't be nearer the real one than the gap without."], "values": {"gap_slope_with_pressure_meV_per_GPa": 65.9, "gap_slope_with_log_volume_eV": -2.14, "least_direct_gap_slope_with_log_volume_eV": -2.14, "hydrostatic_bulk_modulus_GPa": 32.5}, "structure": {"cell": {"a": 7.661, "b": 4.526, "c": 9.464, "beta": 106.24}, "sites": [["Sr", "2e", 0.1942, 0.25, 0.3977], ["Sr", "2e", 0.231, 0.25, 0.9727], ["Zn", "2e", 0.5136, 0.25, 0.7357], ["Bi", "2e", 0.6953, 0.25, 0.302], ["As", "2e", 0.8309, 0.25, 0.823]], "relaxed_in": "r²SCAN+rVV10", "starting_structure": "a calculated one from the Alexandria database"}, "ground_state": {"method": "r²SCAN+rVV10", "program": "dft", "energy_above_hull_meV_per_atom": 29, "band_gap_eV": 0.52, "band_gap_with_spin_orbit_eV": 0.4, "magnetic_order": "none"}, "notes_on_the_results": {"notes": ["With 2% less and more volume (steps of 0.02 in ln V), and the shape and atoms relaxed, the pressure changes by +0.67 and −0.63 GPa, which is a bulk modulus of 32.5 GPa. Each 1% of volume changes a by 0.48%, b by 0.17% and c by 0.45%, and the angles too.", "The r²SCAN+rVV10 gap changes by +43 meV when squeezed and by −43 meV when stretched, so dE/d ln V is −2.14 eV and dE/dP is 65.9 meV per GPa.", "The gap stays direct, so the least direct gap has nearly the same slope."]}, "run_times": {"this_property": ["r²SCAN+rVV10 relaxation in a fixed cell, 9 runs (10 atoms, 120 k-points): from 12 s to 19 s (both of those: 3 steps) on 16 vCPUs (AMD EPYC), summing to 2.5 min.", "r²SCAN+rVV10 single point with band energies, 3 runs (10 atoms, 72 k-points, bands at 48 k-points): 9 to 12 s each on 16 vCPUs (AMD EPYC), summing to 30 s.", "Together these used 48 vCPU-minutes."]}}